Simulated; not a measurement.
{"formula": "Bi3SbO7", "space_group": "C222_1", "property": "Mössbauer parameters", "of": {"nucleus": "121Sb"}, "method": {"name": "r²SCAN", "program": "dft", "known_error": "In our tests its isomer shifts missed 16 measured ones by 0.5 mm/s on average, and its quadrupole couplings missed 83 measured ones of various elements, three of them Sb's, by 10% in the median."}, "notes": ["The parameters are for atoms at rest. Velocities are for the γ ray of 37.13 keV. The coupling is eQVzz, for the ground level's tabulated quadrupole moment Q of −543 mb (Stone, IAEA, INDC(NDS)-0833, 2021).", "The isomer shift is against InSb, from the density at the nucleus by a straight line that is fitted to the measured shifts of 16 sites. In our tests that line put InSb itself at +0.47 mm/s, and not at zero. How well it ranks similar crystals hasn't been tested.", "Spin–orbit coupling is left out, which can move the gradients at and beside Bi and Sb. In our tests it moved some heavy elements' by next to nothing, and Bi's in Bi₂Se₃ by over half.", "The remaining notes are on the crystal's structure and ground state.", "With spin–orbit coupling a gap in r²SCAN is usually too narrow, so it needn't be nearer the real one than the gap without."], "caution": "The crystal's structure or ground state is in some doubt; see the notes after the results.", "values": {"sites": {"Sb": {"isomer_shift_mm_per_s": 8.02, "quadrupole_coupling_mm_per_s": -2.79, "Vzz_1e21_V_per_m2": 6.36, "asymmetry": 0.02, "Vzz_axis": "towards a neighbouring O"}}}, "structure": {"cell": {"a": 7.796, "b": 10.951, "c": 7.624}, "sites": [["Bi", "4a", 0.0374, 0, 0], ["Bi", "8c", 0.2387, 0.2566, 0.755], ["Sb", "4a", 0.5005, 0, 0], ["O", "4b", 0, 0.1321, 0.25], ["O", "4b", 0, 0.5565, 0.25], ["O", "4b", 0, 0.8639, 0.25], ["O", "8c", 0.1698, 0.371, 0.0418], ["O", "8c", 0.199, 0.3847, 0.4636]], "relaxed_in": "r²SCAN", "starting_structure": "a calculated one from the Alexandria database"}, "ground_state": {"method": "r²SCAN", "program": "dft", "energy_above_hull_meV_per_atom": 34, "magnetic_order": "none"}, "notes_on_the_results": {"notes": ["By Löwdin's projections, Sb's valence shell holds 1.00 s and 1.78 p electrons, of which the p orbital along the axis of Vzz holds 0.58 electrons, and the two across it 0.60 each on average. These counts move charge from anions to cations, so they compare only between sites with like neighbours, and to about 0.03 electron. In our tests an imbalance of under 0.2 electron followed the gradient poorly. In a few test crystals an s electron was worth about −19 mm/s of shift, and a p electron +1.", "The remaining notes are on the crystal's structure and ground state.", "The crystal lies 34 meV per atom above another structure of this formula, a measured one (COD 9009778) in space group P-1.", "Without spin–orbit coupling, a wide gap in r²SCAN of an oxide of Bi is typically within about 10% of the measured edge of absorption."]}, "run_times": {"this_property": ["r²SCAN single point with electric field gradients (22 atoms, 128 k-points): 37 s on 4 vCPUs (AMD EPYC).", "r²SCAN single point (22 atoms, 128 k-points): 56 s on 4 vCPUs (AMD EPYC).", "Together these used 6.2 vCPU-minutes."]}}